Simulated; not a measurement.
{"formula": "BaTeSe2", "space_group": "Pm", "property": "band gap", "method": {"name": "HSE06, without phonons or spin–orbit coupling, but for the values that name the coupling", "program": "dft", "known_error": "In our tests HSE06 closed several narrow gaps, of up to 0.3 eV, and an optical one of 0.75 eV. A zero can also be false where the real crystal has a lower symmetry."}, "notes": ["The calculation keeps the crystal's symmetry, so it could miss a gap that needs orbitals or charges to order, or atoms to pair."], "values": {"band_gap_eV": 0.0, "band_gap_with_spin_orbit_eV": 0.0}, "structure": {"cell": {"a": 4.281, "b": 5.394, "c": 5.427, "beta": 90.31}, "sites": [["Ba", "1a", 0, 0, 0], ["Te", "1b", 0.3476, 0.5, 0.5375], ["Se", "1a", 0.5024, 0, 0.5003], ["Se", "1b", 0.5079, 0.5, 0.0059]], "relaxed_in": "r²SCAN+rVV10", "starting_structure": "a calculated one from the Alexandria database"}, "ground_state": {"method": "r²SCAN+rVV10", "program": "dft", "energy_above_hull_meV_per_atom": 19, "band_gap_eV": 0.0, "band_gap_with_spin_orbit_eV": 0.0, "magnetic_order": "none"}, "notes_on_the_results": {"notes": ["The valence and conduction bands overlap, by at least 0.29 eV.", "When HSE06 is made self-consistent with spin–orbit coupling, any gap is still under 0.05 eV."]}, "run_times": {"this_property": ["HSE06 single point with band energies (4 atoms, 126 k-points, bands at 14 k-points): 3.1 min on 16 vCPUs (AMD EPYC).", "HSE06+SOC single point with band energies (4 atoms, 126 k-points, bands at 4 k-points): 7.5 min on 16 vCPUs (AMD EPYC).", "Together these used 2.8 vCPU-hours."]}}